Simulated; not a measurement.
{"formula": "NaMgCl3", "space_group": "R-3", "property": "band gap", "method": {"name": "HSE06, without phonons or spin–orbit coupling, but for the values that name the coupling", "program": "dft"}, "notes": ["Coordinates of k are in the reciprocal axes of the conventional cell."], "caution": "The crystal's structure or ground state is in some doubt; see the notes after the results.", "structure": {"cell": {"a": 6.514, "c": 18.583}, "sites": [["Na", "6c", 0, 0, 0.147], ["Mg", "6c", 0, 0, 0.3393], ["Cl", "18f", 0.0096, 0.3715, 0.9233]], "relaxed_in": "r²SCAN", "starting_structure": "a calculated one from the Materials Cloud three-dimensional crystals database, as copied in the data set Massive Atomic Diversity"}, "values": {"band_gap_eV": 6.78, "gap_type": "direct", "valence_top_at": "Γ", "conduction_bottom_at": "Γ", "least_direct_gap_eV": 6.78, "band_gap_with_spin_orbit_eV": 6.75}, "ground_state": {"method": "r²SCAN", "program": "dft", "energy_above_hull_meV_per_atom": 6, "band_gap_eV": 6.21, "magnetic_order": "none"}, "notes_on_the_results": {"notes": ["The valence bands are as high at a point near k = (0.14, −0.08, 0.24), to within 0.01 eV.", "The gap with spin–orbit coupling is HSE06's, less the 0.03 eV that the coupling takes from the gap in r²SCAN on this structure.", "The remaining notes are on the crystal's structure and ground state.", "Only estimates put some other structures of this formula higher, so one may still be lower. They rest partly on a stored DFT result in the DFT code's r²SCAN+rVV10, shifted by a fit to the scale of the DFT code's r²SCAN, and partly on structures that a learned potential relaxed, and DFT didn't."], "on_the_method": {"known_error": "In our tests on 19 halides to which it gave over 6 eV, HSE06 was 2 eV narrower than the measured gap on average."}}, "run_times": {"this_property": ["HSE06 single point with band energies (10 atoms, 25 k-points, bands at 5 k-points): 10 s on 16 vCPUs (AMD EPYC).", "r²SCAN+SOC single point with band energies (10 atoms, 50 k-points, with a search for the band edges over many further k-points): 6 s on 16 vCPUs (AMD EPYC).", "Together these used 4.3 vCPU-minutes.", "Of these, the runs added for a study of the band edges with spin–orbit coupling (methods run: r²SCAN+SOC) used 96 vCPU-seconds.", "A calculation may also rest on runs that weren't added for it."]}}